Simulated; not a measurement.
{"formula": "Ti2Mn", "space_group": "Cmcm", "property": "altermagnetism and spin splitting", "method": {"name": "r²SCAN", "program": "dft", "known_error": "Its classing of a given order agreed with a second analysis for all 137 antiferromagnets in our tests, so it is as sure as the calculated order and structure."}, "caution": "The crystal's structure or ground state is in some doubt; see the notes after the results.", "values": {"is_altermagnet": false, "largest_spin_moment_within_a_sphere_μB": 0.74}, "structure": {"cell": {"a": 3.022, "b": 13, "c": 4.443}, "sites": [["Ti", "4c", 0, 0.0747, 0.25], ["Ti", "4c", 0, 0.775, 0.25], ["Mn", "4c", 0, 0.4223, 0.25]], "relaxed_in": "r²SCAN", "starting_structure": "a calculated one from the Open Quantum Materials Database"}, "ground_state": {"method": "r²SCAN", "program": "dft", "energy_above_hull_meV_per_atom": 19, "magnetic_order": "antiferromagnetic"}, "notes_on_the_results": {"notes": ["In the calculated order, spins are parallel out to 4.44 Å, and opposed in all of the Mn–Mn pairs at 5.22 Å and in none at 5.37 Å. The real crystal's pattern can be another.", "It isn't an altermagnet, since a translation takes one spin's atoms to the other's, which makes the two spins' bands the same at every k-point. None of the orders that were searched is one.", "The remaining notes are on the crystal's structure and ground state.", "DFT often gives a metal weak moments that the real one lacks, so this one's may not be real."]}}